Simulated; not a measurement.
{"formula": "Ca2RhIr3Sb4", "space_group": "P-4m2", "property": "relaxed structure and formation energy", "method": {"name": "r²SCAN", "program": "our DFT code", "known_error": "On compounds other than oxides and halides in our tests, it missed measured formation enthalpies by 0.06 eV per atom and volumes by 1.6% on average. Its competing phases and elements may have used any of our builds. Put on one zero, their energies agreed within 0.13 meV per atom in nine of ten, but about one magnetic run in fifty ended in another state."}, "notes": ["A learned potential took the relaxation's first steps, and DFT finished it. No distortion of lower symmetry was looked for, except any that an order of spins or orbitals brings, so the crystal may be unstable against one.", "The values with spin–orbit coupling rest on a further run, with no atom moved and the spins started along c. All the others leave it out. In our tests on six compounds, our DFT code and VASP differed by 0.01 eV per atom on average in the coupling's effect on the formation energy.", "The hull is built from a list of measured and predicted phases of these elements, in the same method. Most of those were relaxed by a learned potential and then loosely by DFT, which in a few left the potential's cell as it was.", "In our tests the cohesive energies of 22 transition metals missed by 0.4 eV per atom on average, and a compound carries its elements' errors in proportion.", "The states at the Fermi level are averaged over about 0.1 eV.", "A label such as Ir1 counts that element's sites, in the structure's order.", "The formation energy is relative to fcc Ca, fcc Rh, fcc Ir and rhombohedral Sb.", "Our list of phases has no other structure of this formula, so none was compared."], "caution": "Some of these results are doubtful; see the notes after them.", "structure": {"cell": {"a": 4.489, "c": 10.615}, "sites": [["Ca", "2g", 0, 0.5, 0.2459], ["Rh", "1a", 0, 0, 0], ["Ir", "1b", 0.5, 0.5, 0], ["Ir", "2g", 0, 0.5, 0.6258], ["Sb", "1c", 0.5, 0.5, 0.5], ["Sb", "1d", 0, 0, 0.5], ["Sb", "2g", 0, 0.5, 0.8686]], "relaxed_in": "r²SCAN", "before_relaxation": {"source": "a calculated one from the Alexandria database", "space_group": "P-4m2", "cell": {"a": 4.508, "c": 10.756}, "sites": [["Ca", "2g", 0, 0.5, 0.2451], ["Rh", "1a", 0, 0, 0], ["Ir", "1b", 0.5, 0.5, 0], ["Ir", "2g", 0, 0.5, 0.6274], ["Sb", "1c", 0.5, 0.5, 0.5], ["Sb", "1d", 0, 0, 0.5], ["Sb", "2g", 0, 0.5, 0.8683]]}}, "values": {"formation_energy_eV_per_atom": -0.6, "energy_above_hull_meV_per_atom": 60, "cohesive_energy_eV_per_atom": 4.72, "band_gap_eV": 0.0, "states_at_fermi_level_per_eV_per_atom": 0.41, "unenhanced_sommerfeld_coefficient_mJ_per_K2_per_mol_of_atoms": 0.97, "density_g_per_cm3": 9.68, "volume_Å3_per_atom": 21.39, "magnetic_order": "ferromagnetic", "kind_of_order_is_decided_in_this_method": false, "net_moment_μB_per_formula_unit": 0.44, "formation_energy_with_spin_orbit_eV_per_atom": -0.585, "band_gap_with_spin_orbit_eV": 0.0, "states_at_fermi_level_with_spin_orbit_per_eV_per_atom": 0.42, "dimensions_of_bonding": 3, "is_polar": false, "nearest_neighbours_Å": {"Ir–Sb": 2.58, "Rh–Sb": 2.64, "Ca–Sb": 3.4}, "neighbours": {"Ca": "8 Sb (4 at 3.40 and 4 at 3.51 Å), 2 Rh at 3.44 Å and 6 Ir (2 at 3.44 and 4 at 3.45 Å) [1 more Sb at 4.01 Å]", "Rh": "4 Sb at 2.64 Å, 4 Ir at 3.17 Å and 4 Ca at 3.44 Å", "Ir1": "4 Sb at 2.64 Å, 4 Rh at 3.17 Å and 4 Ca at 3.44 Å", "Ir2": "5 Sb (1 at 2.58 and 4 at 2.61 Å) and 4 Ca at 3.45 Å", "Sb1 and Sb2": "4 Ir at 2.61 Å, 4 Sb at 3.17 Å and 4 Ca at 3.51 Å [distorted cuboctahedron]", "Sb3": "3 Ir (1 at 2.58 and 2 at 2.64 Å), 2 Rh at 2.64 Å and 4 Ca at 3.40 Å [1 more Ca at 4.01 Å]"}, "lowest_mixture_of_other_formulas": [{"formula": "Ca4Ir7Sb6", "space_group": "Im-3m", "share_of_atoms": 0.607, "formation_energy_eV_per_atom": -0.648, "structure_is_by_analogy": true}, {"formula": "Ca4Rh7Sb6", "space_group": "Im-3m", "share_of_atoms": 0.243, "formation_energy_eV_per_atom": -0.829, "structure_is_from": "Alexandria"}, {"formula": "IrSb2", "space_group": "P2_1/c", "share_of_atoms": 0.15, "formation_energy_eV_per_atom": -0.434, "structure_is_from": "the Materials Project"}], "energy_above_that_mixture_meV_per_atom": 60}, "notes_on_the_results": {"notes": ["The magnetic order is undecided, since the lowest states are too close to rank with confidence. DFT often gives a metal weak moments that the real one lacks, so this one's may not be real."]}, "run_times": {"relaxation_and_ground_state": ["The learned potential PET-MAD, first guess at the structure, which DFT may not use (10 atoms): 11 s on 4 vCPUs (AMD EPYC).", "Our DFT code, r²SCAN single point, 7 runs: from 11 s (10 atoms, 144 k-points, light settings) to 67 s (10 atoms, 384 k-points, spin-polarised) on 4 vCPUs (AMD EPYC), summing to 4.6 min.", "Our DFT code, r²SCAN single point, 4 runs (spin-polarised): from 22 s (10 atoms, 512 k-points) to 72 s (20 atoms, 72 k-points, light settings) on 16 vCPUs (AMD EPYC), summing to 3.1 min.", "Our DFT code, r²SCAN relaxation, 4 runs (spin-polarised, 4 steps): from 16 s (10 atoms, 196 k-points) to 64 s (20 atoms, 256 k-points) on 16 vCPUs (AMD EPYC), summing to 2.5 min.", "Our DFT code, r²SCAN single point with band energies (10 atoms, 512 k-points, bands at 121 k-points, spin-polarised): 46 s on 16 vCPUs (AMD EPYC).", "Our DFT code, r²SCAN single point with density of states (10 atoms, 147 k-points, 1,176-point k-mesh for the density of states, spin-polarised): 25 s on 16 vCPUs (AMD EPYC).", "Our DFT code, r²SCAN+SOC single point with density of states (10 atoms, 147 k-points, 1,176-point k-mesh for the density of states): 80 s on 16 vCPUs (AMD EPYC).", "Together these used 2.5 vCPU-hours."]}}